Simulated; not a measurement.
{"material": "amorphous Hf₀.₉Mg₀.₁O₁.₉ on SiGe₃", "family": "amorphous insulators on silicon, germanium and other cubic channels", "design": {"channel": "SiGe3", "host": "Hf", "guest": "Mg", "share": 0.1, "nitrogen": 0}, "what": "one periodic stack of amorphous Hf₀.₉Mg₀.₁O₁.₉ and SiGe₃(001), with two interfaces", "formula": "Hf37Mg4Ge64O94Si24", "method": "A stack is periodic, with two abrupt interfaces on SiGe₃(001), and has no native oxide, interlayer, hydrogen or fixed charge. The insulator has just enough extra anions to take the electrons of the faces' cut bonds. The channel is an unstrained, ordered cell of eight atoms, and not a random alloy. The insulator was melted and quenched between the faces by the learned potential PET-MAD, with every mass set to 25 u, under restraints that keep the channel whole, its back bonds free of anions, the anions apart and the film unpolarised. Then r²SCAN relaxed it for up to about eight steps at one k-point, with the channel's inner planes held, and lined up the two sides by the potentials at their atoms. The insulator's edges are medians over 6 cells of the glass alone, which PET-MAD quenched and r²SCAN relaxed. They are from PBE0 with 1/ε∞ of exact exchange, in one snapshot of PET-MAD's zero-point and 300 K vibrations. The channel's edges are HSE06's at r²SCAN's lattice, with the valence edge raised as spin–orbit coupling raises r²SCAN's. The code is our DFT code, but for the channel's lattice and spin–orbit shift and the glass's ε∞, which are VASP's.", "check_against_measurements": {"summary": "This method failed its check, against internal photoemission from one group on 12 channels and photoemission from seven groups on silicon. Between channels, a change in the insulator's conduction edge over the channel's valence edge was 0.68 eV off (root mean square), where 0.5 was allowed and predicting no change gives 0.70. A change of insulator was 0.69 eV off for electrons, against 0.64, and 0.87 for holes, against 0.92. Without silica, both were about twice as far off as predicting no change. Against internal photoemission, the conduction edges of insulators other than silica lay 0.5 eV too low on silicon, on average, and 0.5 eV too high on germanium. Barriers for holes were 0.7 eV too high on average, and Al₂O₃'s and HfO₂'s on silicon 0.9 to 2.3 eV too high. Nine of the alloy channels weren't compared, SiGe among them. The channel's gap, which the barrier for electrons subtracts, is unchecked, as are the density, the permittivity and the bonds.", "properties": {}}, "caveats": ["The potential feels no long-range field, and it sets where the ions near the interface end up, and so the interface's dipole. Melting eight pairs again in r²SCAN moved their mean barriers by up to 0.7 eV, and the standard errors leave that out.", "A stack has a gap if r²SCAN gives it over 0.3 eV at its one k-point. The others are averaged in, and the mean is unsound if they are the majority.", "By our own rule, a cell is partly crystallised if its cations' strongest Bragg peak is over half a perfect crystal's. Glassy ones have 0.15 to 0.4 of it, and some lie between.", "The hybrid's gaps of these glasses can miss those of real films by about 2 eV either way. Silica's is 9.9 eV against a measured 8.9 (Afanas'ev and Stesmans, 2000)."], "this_stack": {"electron_barrier_ev": 2.453, "hole_barrier_ev": 2.722, "r2scan_gap_at_one_k_point_ev": 0.112}, "mean_of_all_stacks": {"electron_barrier_ev": 2.287, "hole_barrier_ev": 2.888, "percent_with_a_gap": 90.0}, "partly_crystallised": false, "strongest_bragg_peak_of_the_cations": 0.233, "mean_atom_of_the_channel_faces": {"bonds_to_insulator_anions": 2.062, "bonds_to_insulator_cations": 0.0, "bonds_along_the_face": 0.0, "share_with_under_four_bonds": 0.062}, "largest_force_left_ev_angstrom": 0.073, "quench_ps": 13.8, "structure_from_learned_potential": {"lattice_angstrom": [[11.229, 0.0, 0.0], [0.0, 11.229, 0.0], [0.0, 0.0, 29.44]], "sites_fractional": [["Ge", 0.9867, 0.9729, 0.4711], ["Ge", 0.2715, 0.2661, 0.4742], ["Ge", 0.0197, 0.5115, 0.4743], ["Ge", 0.2297, 0.736, 0.4932], ["Ge", 0.5156, 0.0138, 0.4714], ["Ge", 0.7292, 0.2317, 0.4725], ["Ge", 0.482, 0.4806, 0.4781], ["Ge", 0.7663, 0.7642, 0.473], ["Ge", 0.3694, 0.1184, 0.4258], ["Ge", 0.3597, 0.625, 0.4338], ["Ge", 0.8704, 0.1166, 0.427], ["Ge", 0.8764, 0.6193, 0.427], ["Si", 0.1327, 0.3785, 0.4269], ["Si", 0.131, 0.8583, 0.4287], ["Si", 0.623, 0.3773, 0.4279], ["Si", 0.627, 0.8747, 0.4259], ["Si", 0.2421, 0.993, 0.3821], ["Si", 0.2519, 0.5006, 0.3811], ["Si", 0.7473, 0.9973, 0.3798], ["Si", 0.7466, 0.498, 0.382], ["Ge", 0.0014, 0.2495, 0.3835], ["Ge", 0.0002, 0.7488, 0.3807], ["Ge", 0.4992, 0.2503, 0.3814], ["Ge", 0.4957, 0.7442, 0.3843], ["Ge", 0.1264, 0.1236, 0.3337], ["Ge", 0.3736, 0.3764, 0.3337], ["Ge", 0.1264, 0.6236, 0.3337], ["Ge", 0.3736, 0.8764, 0.3337], ["Ge", 0.6264, 0.1236, 0.3337], ["Ge", 0.8736, 0.3764, 0.3337], ["Ge", 0.6264, 0.6236, 0.3337], ["Ge", 0.8736, 0.8764, 0.3337], ["Ge", 0.0014, 0.9986, 0.285], ["Ge", 0.2486, 0.2514, 0.285], ["Ge", 0.0014, 0.4986, 0.285], ["Ge", 0.2486, 0.7514, 0.285], ["Ge", 0.5014, 0.9986, 0.285], ["Ge", 0.7486, 0.2514, 0.285], ["Ge", 0.5014, 0.4986, 0.285], ["Ge", 0.7486, 0.7514, 0.285], ["Ge", 0.3736, 0.1236, 0.2373], ["Ge", 0.3736, 0.6236, 0.2373], ["Ge", 0.8736, 0.1236, 0.2373], ["Ge", 0.8736, 0.6236, 0.2373], ["Si", 0.1264, 0.3764, 0.2373], ["Si", 0.1264, 0.8764, 0.2373], ["Si", 0.6264, 0.3764, 0.2373], ["Si", 0.6264, 0.8764, 0.2373], ["Si", 0.2486, 0.9986, 0.1907], ["Si", 0.2486, 0.4986, 0.1907], ["Si", 0.7486, 0.9986, 0.1907], ["Si", 0.7486, 0.4986, 0.1907], ["Ge", 0.0014, 0.2514, 0.1907], ["Ge", 0.0014, 0.7514, 0.1907], ["Ge", 0.5014, 0.2514, 0.1907], ["Ge", 0.5014, 0.7514, 0.1907], ["Ge", 0.1264, 0.1236, 0.143], ["Ge", 0.3736, 0.3764, 0.143], ["Ge", 0.1264, 0.6236, 0.143], ["Ge", 0.3736, 0.8764, 0.143], ["Ge", 0.6264, 0.1236, 0.143], ["Ge", 0.8736, 0.3764, 0.143], ["Ge", 0.6264, 0.6236, 0.143], ["Ge", 0.8736, 0.8764, 0.143], ["Ge", 0.003, 0.0018, 0.0913], ["Ge", 0.2489, 0.2544, 0.0928], ["Ge", 0.0012, 0.5023, 0.0928], ["Ge", 0.252, 0.753, 0.0911], ["Ge", 0.5023, 0.9985, 0.0939], ["Ge", 0.7511, 0.251, 0.0906], ["Ge", 0.5006, 0.4988, 0.0916], ["Ge", 0.7573, 0.7462, 0.0948], ["Ge", 0.3691, 0.1195, 0.0464], ["Ge", 0.3789, 0.623, 0.0399], ["Ge", 0.8765, 0.1267, 0.0387], ["Ge", 0.8773, 0.6242, 0.0424], ["Si", 0.1355, 0.3917, 0.0451], ["Si", 0.148, 0.899, 0.0447], ["Si", 0.6316, 0.3834, 0.0434], ["Si", 0.6374, 0.8759, 0.051], ["Si", 0.2469, 0.0547, 0.9815], ["Si", 0.2288, 0.5281, 0.9911], ["Si", 0.7625, 0.9723, 0.997], ["Si", 0.7466, 0.5064, 0.9927], ["Ge", 0.9996, 0.2862, 0.9968], ["Ge", 0.0108, 0.7725, 0.004], ["Ge", 0.494, 0.2574, 0.9999], ["Ge", 0.5411, 0.7369, 0.0011], ["O", 0.7868, 0.641, 0.6999], ["O", 0.5436, 0.5455, 0.5262], ["O", 0.4052, 0.3468, 0.682], ["O", 0.8749, 0.3908, 0.984], ["Hf", 0.8622, 0.8535, 0.9127], ["Hf", 0.7996, 0.326, 0.8199], ["Hf", 0.2414, 0.7634, 0.744], ["O", 0.5343, 0.0263, 0.7822], ["Mg", 0.8492, 0.1096, 0.6193], ["Hf", 0.825, 0.8464, 0.5727], ["Hf", 0.4102, 0.1265, 0.8235], ["O", 0.6338, 0.4174, 0.6822], ["Hf", 0.8441, 0.141, 0.7403], ["Hf", 0.4675, 0.5134, 0.6953], ["Hf", 0.8726, 0.6051, 0.637], ["O", 0.1525, 0.3659, 0.7594], ["O", 0.8698, 0.7573, 0.7886], ["Hf", 0.2892, 0.0567, 0.6496], ["O", 0.5778, 0.6538, 0.8311], ["O", 0.6795, 0.1587, 0.712], ["Hf", 0.5248, 0.9728, 0.588], ["O", 0.6445, 0.876, 0.7057], ["O", 0.3948, 0.1105, 0.706], ["Hf", 0.2127, 0.9574, 0.8931], ["Hf", 0.3852, 0.7455, 0.6348], ["Mg", 0.4064, 0.5057, 0.9061], ["O", 0.1364, 0.9922, 0.9535], ["O", 0.9905, 0.4909, 0.5985], ["O", 0.3604, 0.5517, 0.8423], ["O", 0.8572, 0.3141, 0.7526], ["O", 0.0457, 0.6328, 0.6738], ["O", 0.4398, 0.3503, 0.9509], ["O", 0.1603, 0.6081, 0.7551], ["Hf", 0.5587, 0.0296, 0.709], ["O", 0.0038, 0.0944, 0.7772], ["O", 0.8773, 0.8671, 0.4984], ["O", 0.2297, 0.2198, 0.5284], ["O", 0.5776, 0.1122, 0.8674], ["O", 0.2301, 0.1994, 0.9746], ["O", 0.3555, 0.671, 0.6963], ["Mg", 0.1146, 0.118, 0.5661], ["Hf", 0.6484, 0.5989, 0.8965], ["O", 0.3778, 0.961, 0.8608], ["O", 0.0159, 0.7845, 0.9421], ["Hf", 0.7517, 0.4749, 0.7289], ["Hf", 0.5272, 0.9851, 0.9223], ["O", 0.5658, 0.158, 0.9569], ["Hf", 0.1133, 0.6646, 0.9063], ["O", 0.5069, 0.8449, 0.9597], ["O", 0.0737, 0.0086, 0.8531], ["O", 0.2691, 0.4516, 0.5899], ["O", 0.2192, 0.7183, 0.6137], ["O", 0.9416, 0.4261, 0.5122], ["Hf", 0.3176, 0.2735, 0.7348], ["O", 0.1578, 0.9839, 0.6119], ["O", 0.116, 0.8705, 0.7744], ["O", 0.3876, 0.3604, 0.5007], ["O", 0.5568, 0.4434, 0.873], ["O", 0.9841, 0.2301, 0.5942], ["Hf", 0.1015, 0.1889, 0.8301], ["Hf", 0.0664, 0.2558, 0.6565], ["Hf", 0.6163, 0.6299, 0.5788], ["O", 0.3899, 0.1057, 0.5948], ["O", 0.8001, 0.4947, 0.8547], ["O", 0.8706, 0.8768, 0.9864], ["O", 0.7427, 0.7315, 0.6155], ["O", 0.9639, 0.3004, 0.8481], ["O", 0.5126, 0.3187, 0.5933], ["O", 0.1428, 0.6399, 0.9779], ["O", 0.7012, 0.9703, 0.5738], ["O", 0.249, 0.4819, 0.9365], ["O", 0.9351, 0.8627, 0.6909], ["O", 0.5815, 0.5726, 0.742], ["Hf", 0.2566, 0.2901, 0.9167], ["O", 0.972, 0.5517, 0.9068], ["O", 0.1158, 0.6185, 0.4995], ["Hf", 0.0587, 0.8527, 0.6405], ["O", 0.2167, 0.1424, 0.8814], ["O", 0.7841, 0.7137, 0.8887], ["O", 0.9949, 0.7834, 0.8625], ["O", 0.9127, 0.528, 0.7732], ["O", 0.8044, 0.9651, 0.7684], ["Hf", 0.1457, 0.5481, 0.6192], ["O", 0.5075, 0.7837, 0.5839], ["Hf", 0.0397, 0.4991, 0.7233], ["O", 0.5833, 0.88, 0.8665], ["Hf", 0.6067, 0.2651, 0.6447], ["O", 0.4658, 0.9646, 0.5231], ["O", 0.7213, 0.7232, 0.528], ["O", 0.4973, 0.5947, 0.6326], ["Mg", 0.1493, 0.0281, 0.7429], ["O", 0.1368, 0.4176, 0.6704], ["O", 0.3514, 0.0161, 0.9444], ["Hf", 0.3437, 0.2936, 0.5781], ["O", 0.8945, 0.4506, 0.6823], ["O", 0.5877, 0.0833, 0.6414], ["O", 0.7282, 0.4693, 0.9378], ["O", 0.6503, 0.6336, 0.9755], ["O", 0.3707, 0.471, 0.758], ["O", 0.7521, 0.16, 0.8057], ["Hf", 0.6793, 0.0037, 0.8244], ["O", 0.1, 0.5898, 0.8401], ["Hf", 0.2207, 0.4875, 0.8077], ["Hf", 0.4328, 0.767, 0.8537], ["O", 0.1776, 0.1602, 0.6982], ["O", 0.1961, 0.3495, 0.852], ["O", 0.049, 0.0444, 0.5149], ["O", 0.6112, 0.1331, 0.485], ["O", 0.2099, 0.2156, 0.6176], ["O", 0.2537, 0.7751, 0.8878], ["O", 0.9299, 0.9583, 0.6071], ["O", 0.2476, 0.1327, 0.7884], ["O", 0.7522, 0.2809, 0.8873], ["O", 0.7615, 0.2616, 0.6164], ["Hf", 0.9166, 0.6239, 0.8339], ["O", 0.2056, 0.8954, 0.6929], ["O", 0.4419, 0.2626, 0.7825], ["O", 0.7712, 0.2735, 0.5259], ["O", 0.715, 0.971, 0.9433], ["O", 0.3629, 0.7741, 0.7911], ["O", 0.8342, 0.959, 0.859], ["Hf", 0.894, 0.3939, 0.9121], ["O", 0.6642, 0.406, 0.7866], ["O", 0.9688, 0.7337, 0.5995], ["O", 0.0443, 0.3022, 0.9369], ["O", 0.4831, 0.6577, 0.9095], ["O", 0.4203, 0.9187, 0.6471], ["O", 0.9312, 0.1492, 0.6801], ["Hf", 0.5767, 0.2755, 0.9023], ["Hf", 0.5167, 0.5032, 0.8027], ["Hf", 0.8646, 0.3654, 0.5708], ["O", 0.4085, 0.2516, 0.8757], ["Hf", 0.7983, 0.8076, 0.7254], ["Hf", 0.9666, 0.9138, 0.809], ["O", 0.7589, 0.51, 0.5927]]}, "structure_after_r2scan": {"lattice_angstrom": [[11.229, 0.0, 0.0], [0.0, 11.229, 0.0], [0.0, 0.0, 29.44]], "sites_fractional": [["Ge", 0.9797, 0.9677, 0.4752], ["Ge", 0.2654, 0.2637, 0.4745], ["Ge", 0.0139, 0.5063, 0.4784], ["Ge", 0.2192, 0.728, 0.5], ["Ge", 0.5113, 0.0108, 0.4726], ["Ge", 0.7218, 0.2292, 0.4748], ["Ge", 0.4742, 0.4779, 0.4807], ["Ge", 0.7577, 0.7603, 0.4745], ["Ge", 0.3663, 0.117, 0.4268], ["Ge", 0.3538, 0.6286, 0.4343], ["Ge", 0.8697, 0.1179, 0.4285], ["Ge", 0.874, 0.6179, 0.4299], ["Si", 0.1289, 0.3798, 0.4286], ["Si", 0.1294, 0.8559, 0.4308], ["Si", 0.6188, 0.3769, 0.4286], ["Si", 0.6233, 0.873, 0.427], ["Si", 0.2399, 0.9906, 0.3828], ["Si", 0.2507, 0.5, 0.3822], ["Si", 0.7467, 0.9963, 0.3812], ["Si", 0.746, 0.497, 0.3828], ["Ge", 0.0009, 0.2493, 0.3837], ["Ge", 0.9985, 0.7481, 0.3824], ["Ge", 0.4972, 0.2485, 0.3821], ["Ge", 0.4941, 0.7432, 0.3842], ["Ge", 0.1264, 0.1236, 0.3337], ["Ge", 0.3736, 0.3764, 0.3337], ["Ge", 0.1264, 0.6236, 0.3337], ["Ge", 0.3736, 0.8764, 0.3337], ["Ge", 0.6264, 0.1236, 0.3337], ["Ge", 0.8736, 0.3764, 0.3337], ["Ge", 0.6264, 0.6236, 0.3337], ["Ge", 0.8736, 0.8764, 0.3337], ["Ge", 0.0014, 0.9986, 0.285], ["Ge", 0.2486, 0.2514, 0.285], ["Ge", 0.0014, 0.4986, 0.285], ["Ge", 0.2486, 0.7514, 0.285], ["Ge", 0.5014, 0.9986, 0.285], ["Ge", 0.7486, 0.2514, 0.285], ["Ge", 0.5014, 0.4986, 0.285], ["Ge", 0.7486, 0.7514, 0.285], ["Ge", 0.3736, 0.1236, 0.2373], ["Ge", 0.3736, 0.6236, 0.2373], ["Ge", 0.8736, 0.1236, 0.2373], ["Ge", 0.8736, 0.6236, 0.2373], ["Si", 0.1264, 0.3764, 0.2373], ["Si", 0.1264, 0.8764, 0.2373], ["Si", 0.6264, 0.3764, 0.2373], ["Si", 0.6264, 0.8764, 0.2373], ["Si", 0.2486, 0.9986, 0.1907], ["Si", 0.2486, 0.4986, 0.1907], ["Si", 0.7486, 0.9986, 0.1907], ["Si", 0.7486, 0.4986, 0.1907], ["Ge", 0.0014, 0.2514, 0.1907], ["Ge", 0.0014, 0.7514, 0.1907], ["Ge", 0.5014, 0.2514, 0.1907], ["Ge", 0.5014, 0.7514, 0.1907], ["Ge", 0.1264, 0.1236, 0.143], ["Ge", 0.3736, 0.3764, 0.143], ["Ge", 0.1264, 0.6236, 0.143], ["Ge", 0.3736, 0.8764, 0.143], ["Ge", 0.6264, 0.1236, 0.143], ["Ge", 0.8736, 0.3764, 0.143], ["Ge", 0.6264, 0.6236, 0.143], ["Ge", 0.8736, 0.8764, 0.143], ["Ge", 0.0054, 0.9969, 0.0933], ["Ge", 0.2489, 0.2534, 0.0932], ["Ge", 0.9993, 0.5018, 0.0925], ["Ge", 0.2479, 0.7517, 0.0937], ["Ge", 0.5001, 0.0012, 0.095], ["Ge", 0.7547, 0.2509, 0.0927], ["Ge", 0.4999, 0.4993, 0.0934], ["Ge", 0.7598, 0.7446, 0.0957], ["Ge", 0.3741, 0.1259, 0.0458], ["Ge", 0.3716, 0.6233, 0.0431], ["Ge", 0.8798, 0.1227, 0.0425], ["Ge", 0.881, 0.6284, 0.0402], ["Si", 0.1324, 0.3867, 0.045], ["Si", 0.1546, 0.9003, 0.0474], ["Si", 0.6398, 0.3887, 0.0477], ["Si", 0.6369, 0.8777, 0.0548], ["Si", 0.2686, 0.0808, 0.9783], ["Si", 0.2222, 0.5309, 0.9946], ["Si", 0.7683, 0.9709, 0.0031], ["Si", 0.7242, 0.5301, 0.997], ["Ge", 0.9933, 0.278, 0.9991], ["Ge", 0.0199, 0.7782, 0.0055], ["Ge", 0.5057, 0.2714, 0.0039], ["Ge", 0.5248, 0.7484, 0.0084], ["O", 0.786, 0.6372, 0.701], ["O", 0.5301, 0.5424, 0.5297], ["O", 0.4012, 0.3456, 0.6877], ["O", 0.8683, 0.3679, 0.9854], ["Hf", 0.8633, 0.8643, 0.9155], ["Hf", 0.7818, 0.3259, 0.8234], ["Hf", 0.2309, 0.7673, 0.747], ["O", 0.5291, 0.0022, 0.7788], ["Mg", 0.8323, 0.1067, 0.6214], ["Hf", 0.8166, 0.847, 0.574], ["Hf", 0.3673, 0.1421, 0.8371], ["O", 0.6252, 0.4158, 0.6864], ["Hf", 0.821, 0.1396, 0.7416], ["Hf", 0.4621, 0.5154, 0.6993], ["Hf", 0.8632, 0.6035, 0.637], ["O", 0.1518, 0.3747, 0.7544], ["O", 0.858, 0.7526, 0.7897], ["Hf", 0.2737, 0.0543, 0.6512], ["O", 0.5712, 0.6703, 0.8359], ["O", 0.6584, 0.1537, 0.7146], ["Hf", 0.5152, 0.9721, 0.5896], ["O", 0.6382, 0.8721, 0.7017], ["O", 0.3774, 0.1055, 0.7083], ["Hf", 0.1971, 0.9581, 0.8967], ["Hf", 0.3779, 0.7441, 0.6379], ["Mg", 0.4047, 0.5025, 0.9095], ["O", 0.1488, 0.0146, 0.9601], ["O", 0.9751, 0.4883, 0.5986], ["O", 0.3516, 0.5457, 0.8467], ["O", 0.837, 0.3111, 0.7562], ["O", 0.0394, 0.635, 0.6717], ["O", 0.4811, 0.3807, 0.9588], ["O", 0.1503, 0.6132, 0.757], ["Hf", 0.5407, 0.018, 0.7086], ["O", 0.9808, 0.0886, 0.7809], ["O", 0.8676, 0.8631, 0.4999], ["O", 0.2191, 0.212, 0.5279], ["O", 0.5439, 0.1209, 0.8698], ["O", 0.252, 0.2238, 0.9714], ["O", 0.3489, 0.6755, 0.7002], ["Mg", 0.1041, 0.1175, 0.5683], ["Hf", 0.6373, 0.6129, 0.8998], ["O", 0.3383, 0.961, 0.8528], ["O", 0.0284, 0.8049, 0.9431], ["Hf", 0.7467, 0.4729, 0.7303], ["Hf", 0.5382, 0.9941, 0.9297], ["O", 0.5669, 0.1675, 0.9607], ["Hf", 0.1026, 0.6675, 0.9074], ["O", 0.497, 0.8585, 0.9674], ["O", 0.0462, 0.0061, 0.8614], ["O", 0.2569, 0.4468, 0.5877], ["O", 0.2142, 0.7152, 0.6157], ["O", 0.9316, 0.4166, 0.5138], ["Hf", 0.3058, 0.2627, 0.7364], ["O", 0.1439, 0.9801, 0.6141], ["O", 0.1032, 0.8711, 0.7796], ["O", 0.3804, 0.3564, 0.5024], ["O", 0.5564, 0.4536, 0.875], ["O", 0.9691, 0.2262, 0.5967], ["Hf", 0.0747, 0.1796, 0.8313], ["Hf", 0.0506, 0.2571, 0.6577], ["Hf", 0.6063, 0.6298, 0.581], ["O", 0.3756, 0.1003, 0.5963], ["O", 0.8003, 0.5051, 0.8578], ["O", 0.8753, 0.8777, 0.9902], ["O", 0.7355, 0.7302, 0.6168], ["O", 0.945, 0.2968, 0.8519], ["O", 0.4961, 0.3167, 0.5971], ["O", 0.1385, 0.6437, 0.9803], ["O", 0.6927, 0.9712, 0.5772], ["O", 0.2485, 0.4799, 0.9415], ["O", 0.9297, 0.8586, 0.6956], ["O", 0.5792, 0.5821, 0.744], ["Hf", 0.2133, 0.3079, 0.9137], ["O", 0.9787, 0.543, 0.9143], ["O", 0.1086, 0.6088, 0.5086], ["Hf", 0.047, 0.8481, 0.6429], ["O", 0.2074, 0.144, 0.8799], ["O", 0.7652, 0.7311, 0.9087], ["O", 0.9772, 0.7746, 0.8649], ["O", 0.9148, 0.5225, 0.7722], ["O", 0.7876, 0.9616, 0.7701], ["Hf", 0.1347, 0.5473, 0.6143], ["O", 0.5001, 0.7846, 0.5875], ["Hf", 0.0402, 0.5024, 0.7201], ["O", 0.5586, 0.8934, 0.873], ["Hf", 0.5917, 0.2643, 0.6483], ["O", 0.4604, 0.9629, 0.5246], ["O", 0.7106, 0.7211, 0.5298], ["O", 0.4892, 0.5945, 0.6358], ["Mg", 0.1281, 0.0262, 0.744], ["O", 0.1283, 0.4198, 0.6664], ["O", 0.3586, 0.0304, 0.9383], ["Hf", 0.3316, 0.2877, 0.5781], ["O", 0.8909, 0.4432, 0.6839], ["O", 0.574, 0.0843, 0.6423], ["O", 0.7335, 0.4921, 0.9432], ["O", 0.6275, 0.6396, 0.9839], ["O", 0.371, 0.4795, 0.7621], ["O", 0.7301, 0.1613, 0.8096], ["Hf", 0.6536, 0.0067, 0.8246], ["O", 0.0983, 0.59, 0.8422], ["Hf", 0.2179, 0.4896, 0.8063], ["Hf", 0.4148, 0.7773, 0.8576], ["O", 0.1597, 0.1582, 0.6993], ["O", 0.1714, 0.3473, 0.8469], ["O", 0.0252, 0.0294, 0.5239], ["O", 0.6074, 0.1282, 0.4874], ["O", 0.1969, 0.2143, 0.6189], ["O", 0.247, 0.7786, 0.8933], ["O", 0.9141, 0.9531, 0.6133], ["O", 0.2178, 0.136, 0.7902], ["O", 0.7358, 0.2908, 0.8915], ["O", 0.7474, 0.2623, 0.6201], ["Hf", 0.9193, 0.6166, 0.8296], ["O", 0.1915, 0.8968, 0.6961], ["O", 0.4158, 0.2526, 0.7889], ["O", 0.7554, 0.2705, 0.5292], ["O", 0.7194, 0.9821, 0.95], ["O", 0.3503, 0.7614, 0.7948], ["O", 0.8105, 0.9511, 0.8595], ["Hf", 0.882, 0.3956, 0.9162], ["O", 0.655, 0.4176, 0.7906], ["O", 0.9598, 0.7321, 0.5994], ["O", 0.0374, 0.2901, 0.9379], ["O", 0.471, 0.6644, 0.9136], ["O", 0.411, 0.9183, 0.6516], ["O", 0.9142, 0.1508, 0.6836], ["Hf", 0.5607, 0.2858, 0.9054], ["Hf", 0.512, 0.521, 0.8058], ["Hf", 0.8496, 0.3625, 0.5733], ["O", 0.383, 0.2842, 0.8847], ["Hf", 0.7864, 0.8055, 0.7258], ["Hf", 0.9458, 0.9111, 0.8109], ["O", 0.7443, 0.5074, 0.5955]]}, "definitions": "The barrier for holes is the channel's valence edge less the insulator's, and that for electrons is the insulator's conduction edge less the channel's. By our own rule, the glass's valence edge passes over one filled level for every 20 anions, which in oxides usually puts it 0.2 to 0.7 eV under the highest, and with nitrogen can put it further. Its conduction edge passes over up to as many empty levels that are spread over fewer than ten atoms.", "run_times": ["r²SCAN and HSE06 on the channel's crystal in our DFT code (8 atoms): 227 s on 16 vCPUs (AMD EPYC).", "melt, quench and vibrations of the glass with PET-MAD, 6 runs (104 atoms): 1,799 to 2,653 s each on 4 vCPUs (AMD EPYC).", "r²SCAN relaxation of the glass in our DFT code, 6 runs (104 atoms): 200 to 712 s each on 16 vCPUs (AMD EPYC).", "levels of the glass in our DFT code, once with HSE06 and twice with dielectric-dependent PBE0, 6 runs (104 atoms): 451 to 629 s each on 16 vCPUs (AMD EPYC).", "melt and quench of the insulator on the channel with PET-MAD, 10 runs (223 atoms): 911 to 1,420 s each on 16 vCPUs (AMD EPYC, Intel Xeon).", "r²SCAN relaxation of the stack in our DFT code, 10 runs (223 atoms): 281 to 754 s each on 16 vCPUs (Intel Xeon)."]}